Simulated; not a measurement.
{"formula": "Si3N4", "space_group": "P6_3/m", "property": "a dopant's or impurity's charge states, levels and formation energy", "of": {"defect": "interstitial Al"}, "series": ["Guests between the atoms in Si3N4 (P6_3/m)", "Al between the atoms in different crystals"], "results": {"r²SCAN": {"method": {"name": "r²SCAN supercell at one k-point, searched from several starting structures in PBEsol, with more supplied afterwards, corrected for its size, and set against HSE06's band edges, with the energies of the states that are stable or nearly so from a larger supercell of 168 atoms", "program": "VASP 6.6.1 for the supercells and the alignment of the band edges, and our DFT code for the host's permittivities, gap in HSE06 and competing phases, with our own scripts for the search, the relaxations and the size correction", "known_error": "As it's run here, against 10 measured levels of interstitials (all in Si or Ge), this method was 0.08 eV off on average, or 7% of the gap (18% at worst), where guessing mid-gap is 27% off. Any that it didn't find in the gap (2) count as at its edge. That passed our mark. The tests of the method as it's run here weren't blind: the calculation, and our rules for which values count, were refined after results on those cases had been seen, though nothing was fitted to them. Formation energies were checked only for 8 interstitial 3d metals in Si, and were 0.43 eV (16%) from measured ones on average, and mostly too low.", "formation_energies": "They are VASP's, all shifted by under 0.01 eV, which is our DFT code's difference from it on single points at a charge of +1, each with its own elements. That is because VASP's PAW files here are lighter."}, "values": {"host_band_gap_in_HSE06_eV": 5.77, "stable_charges": [3, 2, 1, 0, -1, -2, -5], "further_charges_may_be_stable": true, "transition_levels": [{"charges": "+3/+2", "above_valence_band_eV": 1.52, "below_conduction_band_eV": 4.25}, {"charges": "+2/+1", "above_valence_band_eV": 1.69, "below_conduction_band_eV": 4.08}, {"charges": "+1/0", "above_valence_band_eV": 3.07, "below_conduction_band_eV": 2.69}, {"charges": "0/-1", "above_valence_band_eV": 4.24, "below_conduction_band_eV": 1.53}, {"charges": "-1/-2", "above_valence_band_eV": 4.5, "below_conduction_band_eV": 1.27}, {"charges": "-2/-5", "below_conduction_band_eV": 0.62}], "formation_energy_with_fermi_level_at_valence_band_top_eV": {"+3": -0.78, "+2": 0.74, "+1": 2.42, "0": 5.5, "-1": 9.73, "-2": 14.23, "-3": 19.43, "-4": 24.97}, "formation_energy_with_fermi_level_in_mid_gap_eV": 5.31, "growth_for_these_energies": {"favours_the_defect": "most", "chemical_potentials_from_elements_at_0_K_eV": {"Al": -1.02}, "in_equilibrium_with": ["elemental Si", "solid AlN from the Materials Project"]}, "unpaired_electrons": {"+3": 0, "+2": 1, "+1": 0, "0": 1, "-1": 0, "-2": 1, "-5": 0}, "capture_of_a_carrier": {"charge_before": 0, "captures": "hole", "zero_phonon_line_eV": 3.07, "relaxation_energy_eV": 0.81, "mean_phonon_energy_meV": 54, "huang_rhys_factor": null, "classical_barrier_to_nonradiative_capture_eV": 1.58, "emission_peak_if_radiative_eV": 2.26, "emission_width_at_300_K_eV": 0.56}}, "bader_charges": {"method": "Bader's partition of r²SCAN's density in our DFT code, on VASP's structures and spins, in units of e. They are usually much smaller than formal charges.", "doubt": "For this defect, or for many in silicon, our DFT code warned of the partition, or left some electrons in basins without a nucleus. So all these charges may be far off.", "by_the_cell's_charge": {"+3": {"guest": 2.43, "nearest_neighbours": [{"element": "N", "count": 6, "mean_charge": -2.41, "in_the_perfect_crystal": -2.41}]}, "+2": {"guest": 1.69, "nearest_neighbours": [{"element": "Si", "count": 1, "mean_charge": 3.2, "in_the_perfect_crystal": 3.22}, {"element": "N", "count": 3, "mean_charge": -2.45, "in_the_perfect_crystal": -2.41}]}, "+1": {"guest": 2.51, "nearest_neighbours": [{"element": "N", "count": 4, "mean_charge": -2.42, "in_the_perfect_crystal": -2.41}]}, "0": {"guest": 2.52, "nearest_neighbours": [{"element": "N", "count": 4, "mean_charge": -2.42, "in_the_perfect_crystal": -2.41}]}, "−1": {"guest": 2.52, "nearest_neighbours": [{"element": "N", "count": 4, "mean_charge": -2.43, "in_the_perfect_crystal": -2.41}]}, "−2": {"guest": 2.52, "nearest_neighbours": [{"element": "N", "count": 4, "mean_charge": -2.44, "in_the_perfect_crystal": -2.41}]}, "−5": {"guest": 2.52, "nearest_neighbours": [{"element": "N", "count": 4, "mean_charge": -2.44, "in_the_perfect_crystal": -2.41}]}}}, "second_code": {"method": "Our DFT code repeated the stable states in r²SCAN as single points on VASP's structures and spins, with its own PAW files and its own energies of the elements. It then searched each for a lower electronic state, with the spin free and the atoms held. The structures, the band edges, any change in a larger supercell and any hydrogen-like estimate are taken from the first calculation, so those aren't checked.", "levels_above_valence_band": {"(+3/+2)": {"VASP_eV": 1.52, "dft_eV": 1.57, "difference_as_percent_of_the_gap": 0.9}, "(+2/+1)": {"VASP_eV": 1.69, "dft_eV": 1.72, "difference_as_percent_of_the_gap": 0.5}, "(+1/0)": {"VASP_eV": 3.07, "dft_eV": 3.1, "difference_as_percent_of_the_gap": 0.4}, "(0/−1)": {"VASP_eV": 4.24, "dft_eV": 4.23, "difference_as_percent_of_the_gap": -0.1}, "(−1/−2)": {"VASP_eV": 4.5, "dft_eV": 4.48, "difference_as_percent_of_the_gap": -0.4}, "(−2/−5)": {"difference_as_percent_of_the_gap": -0.3}}, "formation_energy_from_the_elements_in_mid_gap": {"VASP_eV": 4.29, "dft_eV": 4.28, "difference_as_percent": 0.0}, "search_by_charge": {"+3": "It found no state more than 0.05 eV lower.", "+2": "It found no state more than 0.05 eV lower.", "+1": "It found no state more than 0.05 eV lower.", "0": "It found no state more than 0.05 eV lower.", "−1": "It found no state more than 0.05 eV lower.", "−2": "It found no state more than 0.05 eV lower.", "−5": "It found no state more than 0.05 eV lower."}}, "g0w0": {"method": "Our DFT code ran G₀W₀ from r²SCAN, without spin–orbit coupling, on the host's own cell, with a k-mesh of 5×2×2, and on the defect's closed shells, with the supercell's 84 sites and one k-point. A closed shell's quasiparticle gives the level with the atoms held, and our own code corrects that for the cell's size, taking its charge as a point. VASP's energy of the relaxation that follows is added where an electron leaves, and subtracted where one arrives. A level that takes several electrons at once is the mean of its steps. These levels weren't converged in the cell's size or checked against measurements, and a d or f level can depend strongly on the functional from which G₀W₀ starts.", "host's_gap_eV": 6.63, "levels": {"(+3/+2)": {"r²SCAN's_level_as_percent_of_HSE06's_gap": 26, "G₀W₀'s_level_above_its_valence_band_eV": 1.81, "as_percent_of_its_gap": 27, "steps": [{"from_charge": 3, "to_charge": 2, "G₀W₀'s_level_with_the_atoms_held_eV": 3.04, "r²SCAN's_relaxation_energy_in_the_first_supercell_eV": 1.13, "change_in_a_larger_supercell_eV": -0.1}]}, "(+2/+1)": {"r²SCAN's_level_as_percent_of_HSE06's_gap": 29, "G₀W₀'s_level_above_its_valence_band_eV": 1.66, "as_percent_of_its_gap": 25, "steps": [{"from_charge": 1, "to_charge": 2, "G₀W₀'s_level_with_the_atoms_held_eV": 0.21, "r²SCAN's_relaxation_energy_in_the_first_supercell_eV": 1.49, "change_in_a_larger_supercell_eV": -0.04}]}, "(+1/0)": {"r²SCAN's_level_as_percent_of_HSE06's_gap": 53, "G₀W₀'s_level_above_its_valence_band_eV": 3.49, "as_percent_of_its_gap": 53, "steps": [{"from_charge": 1, "to_charge": 0, "G₀W₀'s_level_with_the_atoms_held_eV": 5.32, "r²SCAN's_relaxation_energy_in_the_first_supercell_eV": 1.63, "change_in_a_larger_supercell_eV": -0.2}]}, "(0/−1)": {"r²SCAN's_level_as_percent_of_HSE06's_gap": 73, "G₀W₀'s_level_above_its_valence_band_eV": 4.48, "as_percent_of_its_gap": 67, "steps": [{"from_charge": -1, "to_charge": 0, "G₀W₀'s_level_with_the_atoms_held_eV": 3.54, "r²SCAN's_relaxation_energy_in_the_first_supercell_eV": 0.78, "change_in_a_larger_supercell_eV": 0.15}]}, "(−1/−2)": {"r²SCAN's_level_as_percent_of_HSE06's_gap": 78, "G₀W₀'s_level_above_its_valence_band_eV": 5.05, "as_percent_of_its_gap": 76, "steps": [{"from_charge": -1, "to_charge": -2, "G₀W₀'s_level_with_the_atoms_held_eV": 6.82, "r²SCAN's_relaxation_energy_in_the_first_supercell_eV": 1.86, "change_in_a_larger_supercell_eV": 0.1}]}}}}, "HSE06": {"method": {"name": "HSE06 supercell at one k-point, with the atoms relaxed from where r²SCAN left them after a search in PBEsol, and from the structures that were supplied afterwards, and corrected for its size, with r²SCAN's changes of energy in a larger supercell of 168 atoms", "program": "Our DFT code, after the semilocal runs in VASP 6.6.1, with our own scripts for the search, the relaxations and the size correction", "known_error": "As it's run here, against 9 measured levels of interstitials (all in Si or Ge), this method was 0.13 eV off on average, or 12% of the gap (28% at worst), where guessing mid-gap is 26% off. Any that it didn't find in the gap (2) count as at its edge. That missed our pass mark, since it lacked over a fifth of the levels. It gave no value for 1 more. The tests of the method as it's run here weren't blind: the calculation, and our rules for which values count, were refined after results on those cases had been seen, though nothing was fitted to them."}, "values": {"host_band_gap_eV": 5.77, "stable_charges": [3, 2, 1, 0, -1, -2, -5], "further_charges_may_be_stable": true, "transition_levels": [{"charges": "+3/+2", "above_valence_band_eV": 1.51, "below_conduction_band_eV": 4.26}, {"charges": "+2/+1", "above_valence_band_eV": 1.6, "below_conduction_band_eV": 4.16}, {"charges": "+1/0", "above_valence_band_eV": 3.11, "below_conduction_band_eV": 2.66}, {"charges": "0/-1", "above_valence_band_eV": 4.14, "below_conduction_band_eV": 1.62}, {"charges": "-1/-2", "above_valence_band_eV": 4.47, "below_conduction_band_eV": 1.3}, {"charges": "-2/-5", "below_conduction_band_eV": 0.69}], "capture_of_a_carrier": {"charge_before": 0, "captures": "hole", "zero_phonon_line_eV": 3.11, "relaxation_energy_eV": 0.91, "mean_phonon_energy_meV": 53, "huang_rhys_factor": 17.1, "classical_barrier_to_nonradiative_capture_eV": 1.32, "emission_peak_if_radiative_eV": 2.2, "emission_width_at_300_K_eV": 0.59}}}, "DD-RSH-CAM": {"method": {"name": "DD-RSH-CAM supercell at one k-point, with the atoms relaxed from where r²SCAN left them after a search in PBEsol, and from the structures that were supplied afterwards, and corrected for its size, with r²SCAN's changes of energy in a larger supercell of 168 atoms", "program": "Our DFT code, after the semilocal runs in VASP 6.6.1, with our own scripts for the search, the relaxations and the size correction", "known_error": "As it's run here, against 9 measured levels of interstitials (all in Si or Ge), this method was 0.23 eV off on average, or 20% of the gap (54% at worst), and mostly too high, where guessing mid-gap is 26% off. Any that it didn't find in the gap (2) count as at its edge. That missed our pass mark, since it lacked over a fifth of the levels. It gave no value for 1 more. The tests of the method as it's run here weren't blind: the calculation, and our rules for which values count, were refined after results on those cases had been seen, though nothing was fitted to them."}, "values": {"host_band_gap_eV": 6.87, "stable_charges": [3, 2, 1, 0, -1, -2, -5], "further_charges_may_be_stable": true, "transition_levels": [{"charges": "+3/+2", "above_valence_band_eV": 2.1, "below_conduction_band_eV": 4.77}, {"charges": "+2/+1", "above_valence_band_eV": 2.21, "below_conduction_band_eV": 4.66}, {"charges": "+1/0", "above_valence_band_eV": 3.8, "below_conduction_band_eV": 3.08}, {"charges": "0/-1", "above_valence_band_eV": 4.85, "below_conduction_band_eV": 2.02}, {"charges": "-1/-2", "above_valence_band_eV": 5.16, "below_conduction_band_eV": 1.71}, {"charges": "-2/-5", "below_conduction_band_eV": 1.06}], "capture_of_a_carrier": {"charge_before": 0, "captures": "hole", "zero_phonon_line_eV": 3.8, "relaxation_energy_eV": 0.97, "mean_phonon_energy_meV": 54, "huang_rhys_factor": 18.1, "classical_barrier_to_nonradiative_capture_eV": 2.06, "emission_peak_if_radiative_eV": 2.83, "emission_width_at_300_K_eV": 0.61}}}}, "formation_energy_from_the_elements_in_mid_gap": {"about": "The guest comes from its element at 0 K, and any atom that it replaces returns to its own, so no compound limits their chemical potentials. The Fermi level is in the middle of HSE06's gap, and each method has its own lowest charge there. The elements have r²SCAN's structures and magnetic orders in each method, but for weak moments and moves worth under 0.05 eV, and any change that r²SCAN found in a larger supercell is added in each. Unless it's noted otherwise, the r²SCAN and rev-vdW-DF2 values are VASP's, shifted by our DFT code's difference from it on single points in r²SCAN. The HSE06 value comes from the same code and supercells as its levels, with no dispersion forces. The rev-vdW-DF2 value comes from single points in VASP on r²SCAN's structures and spins, at each charge within 0.5 eV of the lowest in r²SCAN. HSE06's and rev-vdW-DF2's formation energies haven't been checked against measurements.", "r²SCAN": {"program": "VASP, shifted towards our DFT code", "charge": 1, "energy_eV": 4.28}, "HSE06": {"program": "our DFT code", "charge": 1, "energy_eV": 4.28, "by_charge_with_fermi_level_at_valence_band_top_eV": {"+3": -1.72, "+2": -0.21, "+1": 1.39, "0": 4.5, "−1": 8.65, "−2": 13.11}}, "rev-vdW-DF2": {"program": "VASP, shifted towards our DFT code", "charge": 1, "energy_eV": 3.84}}, "explaining_quantities": {"about": "These are for the first supercell, and the charges that came out stable, except those whose energy is only an estimate. Each functional relaxes from the last one's structure, and stops once it's predicted to gain under 8 meV more (16 in r²SCAN, after its first step), so distances may be a few hundredths of an Å off its own minimum, or still the last one's. One k-point can split bonds that should be equal, by as much as 6% for a soft centre in a narrow gap, and so a splitting of that size doesn't show a real distortion. A guest's move off its site may be false too. Orbitals are Kohn–Sham ones at the supercell's one k-point, which misses the band edges, and count from that functional's own valence-band top with no correction for the cell's charge, so they aren't transition levels. The nearest atoms needn't all be bonded.", "host_band_edges_on_r²SCAN's_structure_with_the_mean_potentials_aligned": {"r²SCAN": {"valence_band_top_eV": 0.0, "conduction_band_bottom_eV": 4.98}, "HSE06": {"valence_band_top_eV": -0.69}}, "host_static_permittivity_in_r²SCAN_principal_values": [7.8, 7.8, 7.8], "r²SCAN": {"moments_and_shares": "within VASP's atomic spheres", "by_charge": {"+3": {"nearest_atoms_Å": {"N": [2.26, 2.26, 2.27, 2.28, 2.28, 2.29]}, "largest_move_of_a_host_atom_Å": 0.26, "the_cell's_moment_μB": 0, "highest_filled_orbital": {"eV": -0.43, "percent_on_the_guest": 0}, "lowest_empty_orbital": {"eV": 2.82, "percent_on_the_guest": 46}}, "+2": {"nearest_atoms_Å": {"N": [2.15, 2.19, 2.23, 2.66], "Si": [2.62]}, "largest_move_of_a_host_atom_Å": 0.14, "the_cell's_moment_μB": 1, "moment_on_the_guest_μB": 0.29, "highest_filled_orbital": {"eV": 1.32, "percent_on_the_guest": 43}, "lowest_empty_orbital": {"eV": 2.91, "percent_on_the_guest": 48}}, "+1": {"nearest_atoms_Å": {"N": [1.74, 1.84, 1.84, 2.07]}, "largest_move_of_a_host_atom_Å": 1.92, "the_cell's_moment_μB": 0, "highest_filled_orbital": {"eV": 0.58, "percent_on_the_guest": 0}, "lowest_empty_orbital": {"eV": 4.1, "percent_on_the_guest": 1}}, "0": {"nearest_atoms_Å": {"N": [1.76, 1.83, 1.83, 1.94]}, "largest_move_of_a_host_atom_Å": 2.45, "the_cell's_moment_μB": 1, "moment_on_the_guest_μB": 0.0, "highest_filled_orbital": {"eV": 2.37, "percent_on_the_guest": 0}, "lowest_empty_orbital": {"eV": 3.91, "percent_on_the_guest": 1}}, "-1": {"nearest_atoms_Å": {"N": [1.78, 1.81, 1.88, 1.89]}, "largest_move_of_a_host_atom_Å": 2.37, "the_cell's_moment_μB": 0, "highest_filled_orbital": {"eV": 2.84, "percent_on_the_guest": 0}, "lowest_empty_orbital": {"eV": 4.76, "percent_on_the_guest": 0}}, "-2": {"nearest_atoms_Å": {"N": [1.82, 1.83, 1.83, 1.91]}, "largest_move_of_a_host_atom_Å": 2.57, "the_cell's_moment_μB": 1, "moment_on_the_guest_μB": 0.0, "highest_filled_orbital": {"eV": 2.69, "percent_on_the_guest": 1}, "lowest_empty_orbital": {"eV": 4.09, "percent_on_the_guest": 0}}, "-5": {"nearest_atoms_Å": {"N": [1.82, 1.83, 1.85, 1.85]}, "largest_move_of_a_host_atom_Å": 3.33, "the_cell's_moment_μB": 0, "highest_filled_orbital": {"eV": 2.01, "percent_on_the_guest": 0}, "lowest_empty_orbital": {"eV": 4.36, "percent_on_the_guest": 0}}}}, "HSE06": {"moments_and_shares": "Hirshfeld's and Voronoi's, in our DFT code", "by_charge": {"+3": {"nearest_atoms_Å": {"N": [2.25, 2.25, 2.26, 2.26, 2.27, 2.28]}, "largest_move_of_a_host_atom_Å": 0.26, "the_cell's_moment_μB": 0, "highest_filled_orbital": {"eV": -0.45, "percent_on_the_guest": 0}, "lowest_empty_orbital": {"eV": 3.73, "percent_on_the_guest": 43}}, "+2": {"nearest_atoms_Å": {"N": [2.13, 2.18, 2.22, 2.65], "Si": [2.62]}, "largest_move_of_a_host_atom_Å": 0.15, "the_cell's_moment_μB": 1, "moment_on_the_guest_μB": 0.46, "highest_filled_orbital": {"eV": 1.73, "percent_on_the_guest": 46}, "lowest_empty_orbital": {"eV": 3.62, "percent_on_the_guest": 48}}, "+1": {"nearest_atoms_Å": {"N": [1.74, 1.84, 1.84, 2.05]}, "largest_move_of_a_host_atom_Å": 1.93, "the_cell's_moment_μB": 0, "highest_filled_orbital": {"eV": 0.75, "percent_on_the_guest": 0}, "lowest_empty_orbital": {"eV": 5.02, "percent_on_the_guest": 2}}, "0": {"nearest_atoms_Å": {"N": [1.76, 1.83, 1.83, 1.94]}, "largest_move_of_a_host_atom_Å": 2.46, "the_cell's_moment_μB": 1, "moment_on_the_guest_μB": 0.02, "highest_filled_orbital": {"eV": 2.66, "percent_on_the_guest": 0}, "lowest_empty_orbital": {"eV": 4.8, "percent_on_the_guest": 3}}, "-1": {"nearest_atoms_Å": {"N": [1.78, 1.8, 1.88, 1.89]}, "largest_move_of_a_host_atom_Å": 2.39, "the_cell's_moment_μB": 0, "highest_filled_orbital": {"eV": 3.06, "percent_on_the_guest": 1}, "lowest_empty_orbital": {"eV": 5.63, "percent_on_the_guest": 1}}, "-2": {"nearest_atoms_Å": {"N": [1.82, 1.83, 1.83, 1.92]}, "largest_move_of_a_host_atom_Å": 2.59, "the_cell's_moment_μB": 1, "moment_on_the_guest_μB": 0.02, "highest_filled_orbital": {"eV": 2.92, "percent_on_the_guest": 2}, "lowest_empty_orbital": {"eV": 4.88, "percent_on_the_guest": 0}}, "-5": {"nearest_atoms_Å": {"N": [1.83, 1.83, 1.85, 1.85]}, "largest_move_of_a_host_atom_Å": 3.34, "the_cell's_moment_μB": 0, "highest_filled_orbital": {"eV": 2.27, "percent_on_the_guest": 0}, "lowest_empty_orbital": {"eV": 5.23, "percent_on_the_guest": 2}}}}, "DD-RSH-CAM": {"moments_and_shares": "Hirshfeld's and Voronoi's, in our DFT code", "by_charge": {"+3": {"nearest_atoms_Å": {"N": [2.25, 2.25, 2.26, 2.26, 2.27, 2.28]}, "largest_move_of_a_host_atom_Å": 0.26, "the_cell's_moment_μB": 0, "highest_filled_orbital": {"eV": -0.46, "percent_on_the_guest": 0}, "lowest_empty_orbital": {"eV": 4.77, "percent_on_the_guest": 43}}, "+2": {"nearest_atoms_Å": {"N": [2.12, 2.18, 2.21, 2.65], "Si": [2.6]}, "largest_move_of_a_host_atom_Å": 0.15, "the_cell's_moment_μB": 1, "moment_on_the_guest_μB": 0.46, "highest_filled_orbital": {"eV": 1.91, "percent_on_the_guest": 47}, "lowest_empty_orbital": {"eV": 4.71, "percent_on_the_guest": 48}}, "+1": {"nearest_atoms_Å": {"N": [1.74, 1.84, 1.84, 2.04]}, "largest_move_of_a_host_atom_Å": 1.91, "the_cell's_moment_μB": 0, "highest_filled_orbital": {"eV": 0.94, "percent_on_the_guest": 0}, "lowest_empty_orbital": {"eV": 6.13, "percent_on_the_guest": 2}}, "0": {"nearest_atoms_Å": {"N": [1.76, 1.83, 1.83, 1.95]}, "largest_move_of_a_host_atom_Å": 2.46, "the_cell's_moment_μB": 1, "moment_on_the_guest_μB": 0.01, "highest_filled_orbital": {"eV": 2.87, "percent_on_the_guest": 0}, "lowest_empty_orbital": {"eV": 5.91, "percent_on_the_guest": 3}}, "-1": {"nearest_atoms_Å": {"N": [1.78, 1.8, 1.88, 1.89]}, "largest_move_of_a_host_atom_Å": 2.38, "the_cell's_moment_μB": 0, "highest_filled_orbital": {"eV": 3.35, "percent_on_the_guest": 1}, "lowest_empty_orbital": {"eV": 6.77, "percent_on_the_guest": 1}}, "-2": {"nearest_atoms_Å": {"N": [1.82, 1.84, 1.84, 1.92]}, "largest_move_of_a_host_atom_Å": 2.59, "the_cell's_moment_μB": 1, "moment_on_the_guest_μB": 0.02, "highest_filled_orbital": {"eV": 3.22, "percent_on_the_guest": 2}, "lowest_empty_orbital": {"eV": 6.03, "percent_on_the_guest": 0}}, "-5": {"nearest_atoms_Å": {"N": [1.83, 1.83, 1.85, 1.85]}, "largest_move_of_a_host_atom_Å": 3.36, "the_cell's_moment_μB": 0, "highest_filled_orbital": {"eV": 2.49, "percent_on_the_guest": 0}, "lowest_empty_orbital": {"eV": 6.34, "percent_on_the_guest": 2}}}}}, "structure": {"host": {"relaxed_in": "r²SCAN", "relaxed_by": "our DFT code", "cell": {"a": 7.606, "c": 2.906}, "sites": [["Si", "6h", 0.1754, 0.406, 0.25], ["N", "2c", "1/3", "2/3", 0.25], ["N", "6h", 0.3303, 0.2991, 0.25]], "starting_structure": "a measured one from the Crystallography Open Database"}, "defect_in_r²SCAN": {"supercell_vectors_Å": [[3.803, -6.587, 5.812], [-7.606, 0.0, 5.812], [-3.803, -6.587, -5.812]], "the_16_nearest_atoms_from_the_guest_by_charge_Å": {"+3": [["N", 1.24, 1.75, 0.71], ["N", 0.89, -1.96, 0.71], ["N", 2.14, -0.21, -0.73], ["N", -2.15, 0.2, 0.71], ["N", -0.91, 1.96, -0.73], ["N", -1.26, -1.77, -0.73], ["Si", -0.25, 2.72, 0.75], ["Si", 2.48, -1.16, 0.75], ["Si", 2.23, 1.57, -0.78], ["Si", 0.23, -2.73, -0.78], ["Si", -2.25, -1.58, 0.75], ["Si", -2.49, 1.15, -0.78], ["N", 2.4, -0.23, 2.19], ["N", -1.02, 2.19, 2.19], ["N", -1.41, -1.98, 2.19], ["N", 1.39, 1.97, -2.22]], "+2": [["N", -1.97, 0.18, -0.83], ["N", -1.0, -1.87, 0.57], ["N", -0.69, 2.05, 0.57], ["Si", -2.25, 1.19, 0.62], ["N", 1.31, -2.15, -0.86], ["N", 1.65, 1.94, -0.86], ["Si", -1.98, -1.6, -0.9], ["N", 2.72, -0.2, 0.59], ["Si", 0.56, -2.75, 0.6], ["Si", 0.09, 2.73, -0.9], ["N", -2.1, 0.2, 2.04], ["Si", 2.55, 1.54, 0.6], ["Si", 2.77, -1.16, -0.87], ["Si", -1.93, -1.53, 2.06], ["N", -1.09, -1.99, -2.32], ["N", -0.71, 2.17, -2.32]], "+1": [["N", -0.85, 1.52, 0.0], ["N", 0.93, -0.69, -1.43], ["N", 0.93, -0.69, 1.44], ["N", -1.85, -0.94, 0.0], ["Si", -2.38, 0.81, 0.0], ["Si", 2.5, -0.44, 0.01], ["N", 2.2, 1.35, 0.0], ["Si", 0.78, 0.33, -2.88], ["Si", 0.78, 0.35, 2.88], ["Si", 0.96, -2.45, -1.48], ["Si", 0.96, -2.46, 1.49], ["Si", -2.0, -1.96, 1.47], ["Si", -2.01, -1.97, -1.47], ["Si", -0.46, 3.15, 0.01], ["N", -0.63, 1.34, -2.86], ["N", -0.62, 1.38, 2.86]], "0": [["N", -1.33, 1.16, 0.01], ["N", 0.18, -1.01, -1.51], ["N", 0.19, -1.01, 1.52], ["N", 1.69, 0.95, 0.02], ["Si", 2.46, -0.93, 0.15], ["Si", -2.84, 0.4, 0.01], ["N", -2.57, -1.33, 0.01], ["Si", 0.2, -0.02, -2.9], ["Si", 0.21, -0.01, 2.91], ["Si", -1.01, 2.81, 0.01], ["Si", 0.39, -2.7, -1.47], ["Si", 0.39, -2.71, 1.49], ["Si", 2.43, 1.54, -1.46], ["Si", 2.44, 1.55, 1.49], ["N", -1.18, 1.03, -2.9], ["N", -1.17, 1.05, 2.91]], "-1": [["N", -1.37, 1.13, 0.08], ["N", 0.1, -1.03, -1.48], ["N", 0.28, -1.0, 1.57], ["N", 1.59, 1.01, 0.08], ["Si", 2.22, -0.81, 0.9], ["Si", 0.14, -0.05, -2.85], ["Si", -2.88, 0.39, 0.08], ["N", -2.62, -1.34, 0.09], ["Si", -1.06, 2.79, 0.08], ["Si", 0.16, 0.02, 3.01], ["Si", 0.34, -2.7, -1.39], ["Si", 2.36, 1.51, -1.37], ["Si", 0.33, -2.76, 1.54], ["Si", 2.39, 1.4, 1.61], ["N", -1.23, 1.02, -2.84], ["N", 1.54, 1.01, -2.82]], "-2": [["N", 0.3, 1.8, 0.02], ["N", -0.88, -0.4, 1.56], ["N", -0.87, -0.44, -1.55], ["N", 1.73, -0.82, 0.0], ["Si", 0.61, -2.53, 0.03], ["Si", 0.05, -0.02, -2.9], ["Si", 0.04, -0.01, 2.91], ["Si", -1.1, 2.74, 0.01], ["Si", -2.17, -1.52, 1.45], ["Si", -2.18, -1.52, -1.47], ["Si", 1.87, 2.41, 0.0], ["N", -2.52, 1.73, 0.0], ["Si", 2.57, -1.18, 1.5], ["Si", 2.57, -1.19, -1.5], ["N", 0.31, 1.68, -2.88], ["N", -2.31, -2.48, -0.01]], "-5": [["N", -0.88, -0.51, -1.52], ["N", -0.9, -0.48, 1.52], ["N", 0.22, 1.83, -0.02], ["N", 1.73, -0.66, 0.0], ["Si", 0.01, -0.03, -2.88], ["Si", -0.02, 0.01, 2.88], ["Si", 1.79, 2.46, -0.01], ["Si", -1.15, 2.83, -0.01], ["Si", -2.26, -1.5, 1.45], ["Si", -2.27, -1.5, -1.46], ["Si", 2.49, -1.14, 1.45], ["Si", 2.51, -1.13, -1.45], ["N", -2.56, 1.79, -0.01], ["Si", 0.34, -3.26, 0.0], ["N", 0.13, 1.74, 2.83], ["N", 1.57, -0.7, 2.87]]}}}, "notes": {"on all the methods": ["Charges from +3 to −5 were calculated, in a supercell of 84 atoms whose images lie 9.6 Å apart. There, at one mean-value k-point, away from Γ, VASP relaxed 138 defect structures with PBEsol, and then, with r²SCAN, the best at each charge that the defect held. A relaxation stops, often at its first step in the second functional, once it is predicted to gain under 4 meV more in the first or 8 meV in the second (16 after its first step), and that gain is counted. One that runs out of steps may have up to 50 meV left. The size correction (after Kumagai and Oba) uses a static permittivity of 7.7 to 7.8 by axis. Of the structures in PBEsol, 96 began from random places, at charges of +3, +2, +1, 0, −1, −2, −3 and −4. Where PBEsol left other forms near the best there, the lowest few were relaxed in r²SCAN too. Last, five in PBEsol began from the best structure of a nearby charge. That stage, with its finds carried to nearby charges, lowered the first supercell's own state by 0.11 eV at +2, 0.60 eV at +1, 1.68 eV at 0, 2.65 eV at −1, 2.51 eV at −2, 2.97 eV at −3, 3.75 eV at −4 and 4.68 eV at −5. Since the first supercell's size can decide between close structures, one more of them, at a charge of +2, was relaxed in r²SCAN in a larger one too. No clearly lower state came of that. After all that, four more structures were supplied, since other runs of ours suggested a lower state or a further stable charge. At −3, −4 and −5 there were three that we had reached by relaxations, at this charge or others, from a starting structure with the guest in a host atom's place and that atom beside it. At −2 there was one that we had reached by relaxations, at this charge or others, from a structure that our searches by DFT had found for another guest in this crystal. Each was relaxed in r²SCAN in the first supercell and, if it was sound there, in the larger one, which decides. That lowered r²SCAN's own state by 0.59 eV at −2, 0.30 eV at −3, 0.24 eV at −4 and 1.10 eV at −5. Each form that we had reached so was also tried in PBEsol at any nearby charge where it seemed promising, and only the best were supplied.", "But for what was supplied, only its likeliest places and some random ones were calculated, so a lower one may have been missed.", "A guest that takes a host atom's site, and leaves that atom between the others, can count as this defect too, but the search often misses such forms. The values aren't compared with those of the two as separate defects, which may cost less.", "At a charge of 0, −1, −2 and −5 it has in effect taken one Si's site in the first supercell, so the atom without a site is the host's.", "Only the nearest neighbours are listed, so longer bonds may be left out.", "Every value leaves out spin–orbit coupling, which in r²SCAN hardly changes the host's gap.", "The host was relaxed with its symmetry kept. On a coarser k-mesh that both codes took, VASP's gap with the supercell's PAW files differs from our DFT code's in HSE06 by −0.003 eV (−0.1%), and in DD-RSH-CAM by +0.005 eV (+0.1%).", "DD-RSH-CAM's share of exact exchange comes from the electronic permittivity in r²SCAN, and wasn't made self-consistent. Fitted to the screening in the random-phase approximation on r²SCAN's bands, its inverse range is 1.46 Å⁻¹.", "The search can still miss a lower structure. In 91 settled defects of a random sample, twelve further random starting structures at each charge that they held lowered the least energy at some Fermi level by over 0.1 eV in 11, in r²SCAN's first supercell. The median of those falls was 0.4 eV (17% of the gap), and the largest 1.9 eV. Counting unstable charges too, 27 of 424 states fell by over 0.1 eV. This record's values include no such further random structures.", "At a charge of +2, the stage with random starts replaced the search's earlier state, for a gain of under 0.5 eV. That earlier state may not have gone on to any larger supercell or hybrid, where it could be the lower. ", "To scale any error here, 0.1 eV is 1.7% of this crystal's gap in HSE06. The tests and other runs of ours that the methods' notes cite mostly used earlier builds of the programs."], "on r²SCAN": ["Aligned by the mean electrostatic potential, HSE06's valence-band top lies 0.69 eV below r²SCAN's, and its conduction-band bottom 0.10 eV above r²SCAN's, whose gap is 4.98 eV with the supercell's settings. Unless it is said below, a deep level stays put while those edges move, so its depth changes by that edge's shift.", "With r²SCAN, VASP also relaxed the states that are stable or nearly so in a larger supercell, of 168 atoms whose images lie 13.2 Å apart, and corrected them likewise. That changed their energies by +0.15 eV at +3, +0.05 eV at +2, 0.00 eV at +1, −0.20 eV at 0, −0.04 eV at −1, +0.05 eV at −2, +0.26 eV at −3, +0.62 eV at −4 and +1.30 eV at −5. The results include those changes, while the structures are the first cell's. Any other charge takes the change of the nearest one that was repeated. Counting from the valence-band top, the first cell alone gave (+3/+2) at 1.62 eV; (+2/+1) at 1.73 eV; (+1/0) at 3.28 eV; (0/−1) at 4.08 eV; (−1/−2) at 4.40 eV; (−2/−5) at 4.72 eV. A still larger cell might move (+3/+2), (+1/0), (0/−1) and (−2/−5) by up to as much again, either way.", "The level (−2/−5) takes more than one electron at once (negative U), and there the charge −3 lies 0.05 eV higher and −4 lies 0.45 eV higher.", "At a charge of +3, it has 6 N at 2.26 to 2.29 Å. At a charge of +2, with one unpaired electron and 52% of the atoms' spin on one Al, it has 3 N at 2.15 to 2.23 Å and 1 Si at 2.62 Å. At a charge of +1, it has 4 N at 1.74 to 2.07 Å, and one Si atom has moved 1.9 Å away from it. At a charge of 0, with one unpaired electron and 62% of the atoms' spin on one Si, it has 4 N at 1.76 to 1.94 Å, and one Si atom has moved 2.5 Å away from it. At a charge of −1, it has 4 N at 1.78 to 1.89 Å, and one Si atom has moved 2.4 Å away from it.", "At a charge of −3 it or the atoms near it can rearrange, but the best such structure that was found misses being stable by 0.05 eV where it comes nearest: it has 4 N at 1.84 Å, and one Si atom has moved 3.2 Å away from it.", "From its element at 0 K, whatever else that would form, it costs 1.02 eV less.", "At a charge of 0 the defect can capture a hole from the valence-band top, which frees 3.07 eV. The atoms then move, by 4.8 amu^½ Å in mass-weighted distance, and give 0.81 eV to phonons, so the emission peaks at 2.26 eV. That relaxation includes its change of −0.12 eV from the first supercell to the larger one in r²SCAN, since that cell changed the two charges' energies unequally. Of the first supercell's 0.93 eV, 0.14 eV is the correction for the cell's size, mostly for the ions' polarisation beyond it. The motion and its forces are only those within the cell. By the forces that set off that motion, the phonons' mean energy is 54 meV. That makes the band 0.49 eV wide at half its height in the cold, and 0.56 eV at 300 K. The two states' parabolas cross 1.6 eV up, which is the classical barrier to capture without light. Any error in HSE06's gap passes into these energies. Stiff modes rule the phonons' mean energy, and far softer ones the atoms' motion, so that Huang–Rhys factor can't be trusted. The hole is taken from its band's edge, though by this method it first traps itself in this crystal, by 0.16 eV, which would lower the zero-phonon line by as much. In our tests of an earlier version of this method in GaN, emission peaks were 0.15 to 0.9 eV too low, or 4 to 26% of its gap.", "At a charge of −5 the correction for the cell's size is 2.6 eV. It takes the charge as a point, and hasn't been tested here at so high a charge, so what rests on that state is less sure than usual. The study stops at a charge of −5, though the defect may have room for more electrons. So a level may be missing, and the formation energy too high where the Fermi level is high.", "N₂ is taken as no richer than at 1000 K and 1 bar, and all else is at 0 K. With the Fermi level less than 0.26 eV above the valence-band top its energy is below zero, so it would form until it had pushed the Fermi level back.", "The size correction reaches 2.8 eV in the first supercell, so the energy at a charge of +3, −4 and −5 is less sure. The charge +2 is stable by only 0.08 eV, which is within this method's error, so it may not be stable at all. Its structure at a charge of −2 and −5 isn't described here, and may differ by bonds that are broken or made. HSE06 often makes so wide a gap too narrow, by a few tenths of an eV or, in the widest, by over 2 eV, so levels may lie further from one edge or both than is given, and one just inside the true gap may be missed. The edges' error also passes into the formation energies of charged states, and of those with a shallow or localised carrier.", "The chemical potentials rest on energies at 0 K in r²SCAN, by our DFT code, of the elements, the host and any competing phases, each relaxed within its symmetry and searched for lower magnetic states in small cells. Those phases were picked from lists of known and predicted crystals by earlier calculations and learned potentials' estimates, so one may have been missed. Unmeasured cells that seem to be only the host with a little of the guest weren't counted."], "on HSE06": ["Our DFT code then relaxed the perfect cell and 13 of the defect's structures in HSE06, on the same lattice. The perfect cell's atoms hardly moved. The valence-band top and the gap of 5.77 eV are HSE06's by our DFT code for the crystal's own cell, whose atoms were relaxed likewise, but on a k-mesh and with its symmetry kept. That hardly changed the gap.", "At each structure's end our DFT code searched for a lower electronic state, with the net spin free. The atoms were held in that search, so it can miss a state that is lower only once they have moved. For the states that count it found none more than 0.03 eV lower.", "Last, this hybrid relaxed the defect straight from each supplied structure. At −2, −3, −4 and −5 that gave the state that counts, whose gain on relaxing is from there.", "With r²SCAN, VASP also relaxed the states that are stable or nearly so in a larger supercell, of 168 atoms whose images lie 13.2 Å apart, and corrected them likewise. That changed their energies by +0.15 eV at +3, +0.05 eV at +2, 0.00 eV at +1, −0.20 eV at 0, −0.04 eV at −1, +0.05 eV at −2, +0.26 eV at −3, +0.62 eV at −4 and +1.30 eV at −5. HSE06 wasn't run in that cell, and its energies at those charges are given the same changes. A still larger cell might move a level by up to as much again, either way. Any other charge takes the change of the nearest one that was repeated.", "It takes more than one electron at once (negative U), and there the charge −3 lies 0.05 eV higher and −4 lies 0.50 eV higher.", "At a charge of +3, it has 6 N at 2.25 to 2.28 Å. At a charge of +2, with one unpaired electron and 46% of the atoms' spin on one Al, it has 3 N at 2.13 to 2.22 Å. At a charge of +1, it has 4 N at 1.74 to 2.05 Å, and one Si atom has moved 1.9 Å away from it. At a charge of 0, with one unpaired electron and 56% of the atoms' spin on one Si, it has 4 N at 1.76 to 1.94 Å, and one Si atom has moved 2.5 Å away from it. At a charge of −1, it has 4 N at 1.78 to 1.89 Å, and one Si atom has moved 2.4 Å away from it.", "At a charge of −3 it can rearrange, but the best such structure that was found misses being stable by 0.05 eV where it comes nearest: it has 4 N at 1.84 Å, and one Si atom has moved 3.2 Å away from it.", "The defect's own relaxation in HSE06 gained 0.01 eV at +3, 0.02 eV at +2, 0.02 eV at +1, 0.01 eV at 0, 0.01 eV at −1, 0.01 eV at −2, 0.01 eV at −3, 0.05 eV at −4 and 0.01 eV at −5.", "At a charge of 0 the defect can capture a hole from the valence-band top, which frees 3.11 eV. The atoms then move, by 4.9 amu^½ Å in mass-weighted distance, and give 0.91 eV to phonons, so the emission peaks at 2.20 eV. That relaxation includes its change of −0.12 eV from the first supercell to the larger one in r²SCAN, since that cell changed the two charges' energies unequally. Of the first supercell's 1.03 eV, 0.14 eV is the correction for the cell's size, mostly for the ions' polarisation beyond it. The motion and its forces are only those within the cell. By the forces that set off that motion, the phonons' mean energy is 53 meV, and so the Huang–Rhys factor is 17. That makes the band 0.52 eV wide at half its height in the cold, and 0.59 eV at 300 K. The two states' parabolas cross 1.3 eV up, which is the classical barrier to capture without light. Any error in HSE06's gap passes into these energies. Stiff modes rule the phonons' mean energy, so the Huang–Rhys factor is a lower bound. This hybrid's light, as it's calculated here, wasn't checked against measurement.", "At a charge of −5 the correction for the cell's size is 3.7 eV. It takes the charge as a point, and hasn't been tested here at so high a charge, so what rests on that state is less sure than usual. The study stops at a charge of −5, though the defect may have room for more electrons. So a level may be missing where the Fermi level is high.", "The charge +2 is stable by only 0.05 eV, which is within this method's error, so it may not be stable at all. HSE06 often makes so wide a gap too narrow, by a few tenths of an eV or, in the widest, by over 2 eV, so levels may lie further from one edge or both than is given, and one just inside the true gap may be missed."], "on DD-RSH-CAM": ["Our DFT code then relaxed the perfect cell and 13 of the defect's structures in DD-RSH-CAM, on the same lattice. The perfect cell's atoms moved by up to 0.01 Å, which gained 0.00 eV, and the defect's structures were given the same moves beforehand. The valence-band top and the gap of 6.87 eV are DD-RSH-CAM's by our DFT code for the crystal's own cell, whose atoms were relaxed likewise, but on a k-mesh and with its symmetry kept. That hardly changed the gap. DD-RSH-CAM's share of exact exchange falls from 100% at short range to 25% at long range, which is the inverse of the crystal's electronic permittivity, and is half way between at 0.3 Å.", "At each structure's end our DFT code searched for a lower electronic state, with the net spin free. The atoms were held in that search, so it can miss a state that is lower only once they have moved. For the states that count it found none more than 0.03 eV lower.", "Last, this hybrid relaxed the defect straight from each supplied structure. At −2, −3, −4 and −5 that gave the state that counts, whose gain on relaxing is from there.", "With r²SCAN, VASP also relaxed the states that are stable or nearly so in a larger supercell, of 168 atoms whose images lie 13.2 Å apart, and corrected them likewise. That changed their energies by +0.15 eV at +3, +0.05 eV at +2, 0.00 eV at +1, −0.20 eV at 0, −0.04 eV at −1, +0.05 eV at −2, +0.26 eV at −3, +0.62 eV at −4 and +1.30 eV at −5. DD-RSH-CAM wasn't run in that cell, and its energies at those charges are given the same changes. A still larger cell might move a level by up to as much again, either way. Any other charge takes the change of the nearest one that was repeated.", "It takes more than one electron at once (negative U), and there the charge −3 lies 0.08 eV higher and −4 lies 0.52 eV higher.", "That puts (+3/+2) 4.25 eV, (+2/+1) 4.08 eV, (+1/0) 2.69 eV, (0/−1) 1.53 eV, (−1/−2) 1.27 eV and (−2/−5) 0.62 eV below HSE06's conduction-band bottom.", "At a charge of +3, it has 6 N at 2.25 to 2.28 Å. At a charge of +2, with one unpaired electron and 46% of the atoms' spin on one Al, it has 3 N at 2.12 to 2.21 Å. At a charge of +1, it has 4 N at 1.74 to 2.04 Å, and one Si atom has moved 1.9 Å away from it. At a charge of 0, with one unpaired electron and 56% of the atoms' spin on one Si, it has 4 N at 1.76 to 1.95 Å, and one Si atom has moved 2.5 Å away from it. At a charge of −1, it has 4 N at 1.78 to 1.89 Å, and one Si atom has moved 2.4 Å away from it.", "At a charge of −3 it can rearrange, but the best such structure that was found misses being stable by 0.08 eV where it comes nearest: it has 4 N at 1.84 Å, and one Si atom has moved 3.2 Å away from it.", "The defect's own relaxation in DD-RSH-CAM gained 0.01 eV at +3, 0.02 eV at +2, 0.03 eV at +1, 0.01 eV at 0, 0.01 eV at −1, 0.01 eV at −2, 0.02 eV at −3, 0.07 eV at −4 and 0.03 eV at −5.", "At a charge of 0 the defect can capture a hole from the valence-band top, which frees 3.80 eV. The atoms then move, by 5.0 amu^½ Å in mass-weighted distance, and give 0.97 eV to phonons, so the emission peaks at 2.83 eV. That relaxation includes its change of −0.12 eV from the first supercell to the larger one in r²SCAN, since that cell changed the two charges' energies unequally. Of the first supercell's 1.09 eV, 0.14 eV is the correction for the cell's size, mostly for the ions' polarisation beyond it. The motion and its forces are only those within the cell. By the forces that set off that motion, the phonons' mean energy is 54 meV, and so the Huang–Rhys factor is 18. That makes the band 0.54 eV wide at half its height in the cold, and 0.61 eV at 300 K. The two states' parabolas cross 2.1 eV up, which is the classical barrier to capture without light. Any error in DD-RSH-CAM's gap passes into these energies. Stiff modes rule the phonons' mean energy, so the Huang–Rhys factor is a lower bound. This hybrid's light, as it's calculated here, wasn't checked against measurement.", "At a charge of −5 the correction for the cell's size is 3.7 eV. It takes the charge as a point, and hasn't been tested here at so high a charge, so what rests on that state is less sure than usual. The study stops at a charge of −5, though the defect may have room for more electrons. So a level may be missing where the Fermi level is high.", "The charge +2 is stable by only 0.05 eV, which is within this method's error, so it may not be stable at all."]}, "run_times": ["HSE06 single point, with a search for lower states, in our DFT code (84 atoms): 217 s on 8 vCPUs (AMD EPYC).", "HSE06 relaxation, with a search for lower states, in our DFT code (84 atoms): 79 s on 8 vCPUs (AMD EPYC).", "HSE06 band edges of the host in our DFT code (14 atoms): 9 s on 16 vCPUs (AMD EPYC).", "HSE06 relaxation of the host's own cell in our DFT code (14 atoms): 15 s on 8 vCPUs (AMD EPYC).", "HSE06 band edges of the host in our DFT code (14 atoms): 36 s on 8 vCPUs (Intel Xeon).", "HSE06 relaxation, with a search for lower states, in our DFT code, 8 runs (85 atoms): 17 to 24 s each on one H200.", "HSE06 relaxation, with a search for lower states, in our DFT code, 5 runs (85 atoms): 13 to 19 s each on one H100.", "DD-RSH-CAM single point, with a search for lower states, in our DFT code (84 atoms): 264 s on 8 vCPUs (AMD EPYC).", "DD-RSH-CAM relaxation, with a search for lower states, in our DFT code (84 atoms): 142 s on 8 vCPUs (AMD EPYC).", "DD-RSH-CAM band edges of the host in our DFT code (14 atoms): 12 s on 16 vCPUs (AMD EPYC).", "DD-RSH-CAM relaxation of the host's own cell in our DFT code (14 atoms): 55 s on 8 vCPUs (Intel Xeon).", "DD-RSH-CAM band edges of the host in our DFT code (14 atoms): 49 s on 8 vCPUs (Intel Xeon).", "DD-RSH-CAM relaxation, with a search for lower states, in our DFT code, 8 runs (85 atoms): 19 to 31 s each on one H200.", "DD-RSH-CAM relaxation, with a search for lower states, in our DFT code, 5 runs (85 atoms): 20 to 33 s each on one H100.", "HSE06 single point, with a search for lower states, in our DFT code (85 atoms): 9 s on one H200.", "DD-RSH-CAM single point, with a search for lower states, in our DFT code (85 atoms): 13 s on one H100.", "HSE06 single point of a reference in our DFT code (1 atoms): 12 s on 8 vCPUs (AMD EPYC).", "r²SCAN single point, with a search for lower states, in our DFT code, 8 runs (84 to 85 atoms): 31 to 110 s each on 8 vCPUs (AMD EPYC, AMD EPYC 9755, Intel Xeon).", "r²SCAN single point of a reference in our DFT code (1 atoms): 3 s on 8 vCPUs (AMD EPYC).", "G₀W₀ of the host in our DFT code (14 atoms): 8 s on 16 vCPUs (AMD EPYC).", "G₀W₀ of a doped supercell in our DFT code, 3 runs (85 atoms): 56 to 159 s each on 16 vCPUs (Intel Xeon)."]}